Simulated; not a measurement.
{"formula": "KYNb6F18", "space_group": "R3", "property": "electric field gradients and quadrupole couplings", "method": {"name": "r²SCAN", "program": "dft", "known_error": "In our tests on 74 crystals, 83 quadrupole couplings of various elements lay typically 10% from the measured ones, and within 25% four times in five, though small ones can be far off."}, "notes": ["The gradients are for atoms at rest. Vzz is the tensor's principal value of largest size. A coupling is the size of eQVzz/h, for the isotope's tabulated quadrupole moment Q (Stone, IAEA, INDC(NDS)-0833, 2021). A site's number counts its element's sites in the structure's order.", "The remaining notes are on the crystal's structure and ground state.", "The gap of a halide in r²SCAN is typically 25 to 35% too narrow, by our tests."], "values": {"sites": {"K": {"Vzz_1e21_V_per_m2": -0.175, "asymmetry": 0.0, "isotope": "39K", "quadrupole_coupling_size_MHz": 0.256, "highest_NQR_line_MHz": 0.128}, "Y": {"Vzz_1e21_V_per_m2": -1.99, "asymmetry": 0.0}, "Nb1": {"Vzz_1e21_V_per_m2": -13.9, "asymmetry": 0.48, "Vzz_axis": "towards a neighbouring F", "isotope": "93Nb", "quadrupole_coupling_size_MHz": 108, "highest_NQR_line_MHz": 17.6}, "Nb2": {"Vzz_1e21_V_per_m2": -12.7, "asymmetry": 0.51, "Vzz_axis": "towards a neighbouring F", "isotope": "93Nb", "quadrupole_coupling_size_MHz": 98.5, "highest_NQR_line_MHz": 16.1}, "F1": {"Vzz_1e21_V_per_m2": 5.86, "asymmetry": 0.18}, "F2": {"Vzz_1e21_V_per_m2": -6.02, "asymmetry": 0.06}, "F3": {"Vzz_1e21_V_per_m2": -5.83, "asymmetry": 0.14}, "F4": {"Vzz_1e21_V_per_m2": 5.3, "asymmetry": 0.41}, "F5": {"Vzz_1e21_V_per_m2": -5.95, "asymmetry": 0.13}, "F6": {"Vzz_1e21_V_per_m2": -5.38, "asymmetry": 0.17}}}, "structure": {"cell": {"a": 7.936, "c": 22.225}, "sites": [["K", "3a", 0, 0, -0.0089], ["Y", "3a", 0, 0, 0.2683], ["Nb", "9b", 0.0481, 0.2198, 0.8178], ["Nb", "9b", 0.1634, 0.7164, 0.3837], ["F", "9b", 0.0131, 0.2241, 0.2096], ["F", "9b", 0.0406, 0.2507, 0.4323], ["F", "9b", 0.0566, 0.2508, 0.6621], ["F", "9b", 0.1216, 0.6927, 0.992], ["F", "9b", 0.1444, 0.7231, 0.7635], ["F", "9b", 0.161, 0.7156, 0.5456]], "relaxed_in": "r²SCAN", "starting_structure": "a guess, made by putting other elements into another crystal's structure, and relaxing or resizing it with learned potentials"}, "ground_state": {"method": "r²SCAN", "program": "dft", "energy_above_hull_meV_per_atom": 1, "magnetic_order": "none"}, "notes_on_the_results": {"notes": ["By Löwdin's projections, Nb1's d orbitals hold 3.49 electrons, and dxy + dx²−y² − (dxz + dyz)/2 − dz² is −0.51, with z along the axis of Vzz; Nb2's d orbitals hold 3.52 electrons, and dxy + dx²−y² − (dxz + dyz)/2 − dz² is −0.52, with z along the axis of Vzz. These counts move charge from anions to cations, so they compare only between sites with like neighbours, and to about 0.03 electron. A positive imbalance makes Vzz more positive, but uneven p orbitals, which aren't counted, often outweigh it."]}, "run_times": {"this_property": ["r²SCAN single point with electric field gradients (26 atoms, 100 k-points): 12 s on 16 vCPUs (Intel Xeon).", "r²SCAN single point (26 atoms, 100 k-points): 18 s on 16 vCPUs (Intel Xeon).", "Together these used 8.0 vCPU-minutes."]}}